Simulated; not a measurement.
{"formula": "Sr2CaBiO6", "space_group": "P2_1/c", "property": "magnetic moments under pressure", "method": {"name": "r²SCAN, from cells of slightly less and more volume with the shape and atoms relaxed, at 0 K", "program": "dft", "known_error": "In our tests of r²SCAN on three strongly magnetic metals, the net moment's fall with pressure was within 12% of the measured one in two of them, but three times too small in YFe₂, and in 29 crystals whose d ln m/d ln V was 1 or more, another meta-GGA found no magnetic order in half, and typically differed by a factor of two in the rest."}, "notes": ["The values leave out spin–orbit coupling.", "The remaining notes are on the crystal's structure and ground state.", "r²SCAN can give a metal moments that are too large, or that the real one lacks, and can choose the wrong order."], "caution": "The crystal's structure or ground state is in some doubt; see the notes after the results.", "values": {"log_moment_slope_with_log_volume": 0.17, "hydrostatic_bulk_modulus_GPa": 102}, "structure": {"cell": {"a": 5.906, "b": 6.092, "c": 10.227, "beta": 124.63}, "sites": [["Sr", "4e", 0.2287, 0.051, 0.746], ["Ca", "2a", 0, 0, 0], ["Bi", "2d", 0.5, 0, 0.5], ["O", "4e", 0.1694, 0.1948, 0.4518], ["O", "4e", 0.2477, 0.7222, 0.4395], ["O", "4e", 0.3659, 0.041, 0.2627]], "relaxed_in": "r²SCAN", "starting_structure": "a calculated one from the Alexandria database"}, "ground_state": {"method": "r²SCAN", "program": "dft", "energy_above_hull_meV_per_atom": 76, "magnetic_order": "ferromagnetic"}, "notes_on_the_results": {"notes": ["With 2% less and more volume (steps of 0.02 in ln V), and the shape and atoms relaxed, in the same magnetic order, the pressure changes by +2.13 and −1.94 GPa, which is a bulk modulus of 102 GPa. Each 1% of volume changes a by 0.31%, b by 0.31% and c by 0.37%, and the angles too.", "The integral of the spin density's size, which is 0.11 μB per atom, changes by −0.34% when squeezed and by +0.35% when stretched, so d ln m/d ln V is 0.17. The net moment doesn't change.", "The remaining notes are on the crystal's structure and ground state.", "The crystal's carriers and moments are those of holes in its anions' p bands. A functional without exact exchange spreads such holes too far, and so can a hybrid on the same symmetric structure. A real crystal would probably trap them, on single anions or in bonds between two, and not be a magnetic metal."]}, "run_times": {"this_property": ["r²SCAN relaxation in a fixed cell, 9 runs (20 atoms, 294 k-points, spin-polarised): from 59 s (2 steps) to 1.9 min (4 steps) on 16 vCPUs (Intel Xeon), summing to 12 min."]}}